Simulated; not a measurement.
{"formula": "RbNiNpS3", "space_group": "P2_1/m", "property": "electric field gradients and quadrupole couplings", "method": {"name": "r²SCAN+rVV10", "program": "our DFT code", "known_error": "In our tests on 74 crystals, none a known magnet or with a U, 83 quadrupole couplings lay typically 10% from the measured ones, but small ones can be far off, and in four salts with nearly degenerate d orbitals Fe's Mössbauer splittings were mostly 1.6 to 3 times too large."}, "notes": ["The gradients are for atoms at rest. Vzz is the tensor's principal value of largest size. A coupling is the size of eQVzz/h, for the isotope's tabulated quadrupole moment Q (Stone, IAEA, INDC(NDS)-0833, 2021). A site's number counts its element's sites in the structure's order.", "Spin–orbit coupling is left out, which can move the gradients at and beside Np. In our tests it moved some heavy elements' by next to nothing, and Bi's in Bi₂Se₃ by over half.", "The gradient at Ni is less sure than the known error says. In our repeats of gradients over 0.3 × 10²¹ V/m² that passed our other checks, our DFT code's and VASP's sizes differed by over a quarter at 17 of 48 sites of Ni and 12 of 44 of Ir, against 4% of all others.", "The gradients are those of the magnetic state, whose order, uneven filling of the orbitals or slight distortion can give a site a gradient or an asymmetry that the structure's symmetry forbids. Where it makes a site's atoms differ, the largest is given. An NQR line leaves out the hyperfine field of that order, which would split it.", "The remaining notes are on the crystal's structure and ground state.", "A partly filled 5f shell has several states in r²SCAN, and a calculation can end in one that is up to 0.1 eV per atom above the lowest, with another gap and another ranking of the magnetic orders.", "The ground state's moments on neptunium are the spins alone, without the orbital moments that spin–orbit coupling brings. The real moments on neptunium, and their order, may be quite different, or they may vanish.", "r²SCAN puts the filled 5f levels of neptunium too high and the empty ones too low, which can close a gap.", "Without a U, r²SCAN+rVV10 can turn an insulating sulfide or selenide with moments into a metal, as r²SCAN did GaV₄S₈ in our tests, though most such metals had no gap in HSE06 either.", "r²SCAN+rVV10 can give a metal moments that are too large, or that the real one lacks, and can choose the wrong order."], "caution": "Some of these results are doubtful; see the notes after them.", "values": {"sites": {"Rb": {"Vzz_1e21_V_per_m2": -2.88, "asymmetry": 0.48, "Vzz_axis": "at 38° to its shortest bond (to S)", "isotope": "87Rb", "quadrupole_coupling_size_MHz": 9.3, "highest_NQR_line_MHz": 4.83}, "Ni": {"Vzz_1e21_V_per_m2": -5.06, "asymmetry": 0.48, "isotope": "61Ni", "quadrupole_coupling_size_MHz": 19.8, "highest_NQR_line_MHz": 10.3}, "Np": {"Vzz_1e21_V_per_m2": null}, "S1": {"Vzz_1e21_V_per_m2": 5.97, "asymmetry": 0.08, "isotope": "33S", "quadrupole_coupling_size_MHz": 10.0, "highest_NQR_line_MHz": 5.02}, "S2": {"Vzz_1e21_V_per_m2": 0.53, "asymmetry": 0.77, "isotope": "33S", "quadrupole_coupling_size_MHz": 0.881, "highest_NQR_line_MHz": 0.482}, "S3": {"Vzz_1e21_V_per_m2": -5.35, "asymmetry": 0.43, "isotope": "33S", "quadrupole_coupling_size_MHz": 8.98, "highest_NQR_line_MHz": 4.63}}}, "structure": {"cell": {"a": 8.98, "b": 3.977, "c": 9.088, "beta": 108.3}, "sites": [["Rb", "2e", 0.1992, 0.25, 0.241], ["Ni", "2e", 0.0782, 0.25, 0.5909], ["Np", "2e", 0.677, 0.25, 0.1599], ["S", "2e", 0.1228, 0.25, 0.852], ["S", "2e", 0.5389, 0.25, 0.8434], ["S", "2e", 0.8187, 0.25, 0.4635]], "relaxed_in": "r²SCAN+rVV10", "starting_structure": "a calculated one from the Alexandria database"}, "ground_state": {"method": "r²SCAN+rVV10", "program": "our DFT code", "energy_above_hull_meV_per_atom": 12, "magnetic_order": "antiferromagnetic", "kind_of_order_is_decided_in_this_method": false}, "notes_on_the_results": {"notes": ["In 10²¹ V/m², Vzz comes out as +16.4 (asymmetry 0.22) at Np. That isn't given as a value, since the f shell may be partly filled, and this calculation can't be relied on for which of its orbitals are filled.", "At Ni, S1, S2 and S3, a coarser mesh of k-points may change the gradient by up to a quarter, or by 0.04 × 10²¹ V/m² where it is small.", "The remaining notes are on the crystal's structure and ground state.", "The magnetic order is undecided, since the lowest states are too close to rank with confidence.", "Spin–orbit coupling takes the ground state's density of states at the Fermi level from 0.23 to 0.28 per eV per atom."]}, "run_times": {"this_property": ["Our DFT code, r²SCAN+rVV10 single point with electric field gradients, 2 runs (24 atoms, spin-polarised): 3.0 min (288 k-points) and 3.6 min (160 k-points) on 16 vCPUs."]}}